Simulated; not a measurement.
{"formula": "K2CdPo2", "space_group": "Ibam", "property": "Bader charges", "method": {"name": "r²SCAN+rVV10, with Bader's analysis of the density", "program": "our DFT code", "known_error": "In our tests on over 100 crystals, our DFT code's and VASP's mean charges of an element differed by 0.01 e in the median, and by about 0.3 e at most, in perchlorates, where our DFT code's match a calculation with all the electrons."}, "notes": ["A Bader charge is not an oxidation state: in a salt it's usually smaller, and in an alloy it also counts how the atoms share the space.", "Our own script averages the atoms' charges, and gives any maximum of the density on a bond between two like atoms of a non-metal or metalloid to those atoms.", "The values leave out spin–orbit coupling.", "The remaining notes are on the crystal's structure and ground state.", "Nearly all the compounds of Po from which the hull is built are copies of like elements' compounds, so a missing competing phase is likelier than usual.", "Without spin–orbit coupling, the gap in r²SCAN+rVV10 of a compound of Pb, Bi or Po can be far wider than the real one, as it is in PbTe and Bi₂Te₃.", "With spin–orbit coupling a gap in r²SCAN+rVV10 is usually too narrow, so it needn't be nearer the real one than the gap without."], "values": {"mean_charges_e": {"K": 0.79, "Cd": 0.4, "Po": -0.99}, "mean_basin_volumes_Å3": {"K": 24.4, "Cd": 23.4, "Po": 63.4}}, "structure": {"cell": {"a": 7.549, "b": 14.485, "c": 7.277}, "sites": [["K", "8j", 0.1861, 0.3622, 0], ["Cd", "4a", 0, 0, 0.25], ["Po", "8j", 0.2104, 0.1159, 0]], "relaxed_in": "r²SCAN+rVV10", "starting_structure": "a guess, made by putting other elements into another crystal's structure, with its cell estimated from like compounds, by learned potentials and a fit to DFT's volumes"}, "ground_state": {"method": "r²SCAN+rVV10", "program": "our DFT code", "energy_above_hull_meV_per_atom": 0, "magnetic_order": "none"}, "run_times": {"this_property": ["Our DFT code, r²SCAN+rVV10 single point with Bader charges (10 atoms, 96 k-points): 59 s on 4 vCPUs (Intel Xeon)."]}}